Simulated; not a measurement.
{"formula": "Cs2SeI4", "space_group": "I4/mmm", "property": "band gap under pressure", "method": {"name": "r²SCAN+rVV10, from cells of slightly less and more volume with the shape and atoms relaxed, at 0 K", "program": "dft", "known_error": "In our tests of r²SCAN on nine mostly stiff crystals without moments, the gap's dE/d ln V was on average 1.0 eV from the measured one and its dE/dP 7 meV per GPa, though a soft crystal's error per GPa can be many times that."}, "notes": ["The slopes leave out spin–orbit coupling, which can change them.", "The remaining notes are on the crystal's structure and ground state.", "The gap of a halide in r²SCAN+rVV10 is typically 25 to 35% too narrow, by our tests."], "caution": "Some of these results are doubtful; see the notes after them.", "structure": {"cell": {"a": 8.284, "c": 10.143}, "sites": [["Cs", "4d", 0, 0.5, 0.25], ["Se", "2a", 0, 0, 0], ["I", "8h", 0.2417, 0.2417, 0]], "relaxed_in": "r²SCAN+rVV10", "starting_structure": "a calculated one from the Alexandria database"}, "values": {"gap_slope_with_pressure_meV_per_GPa": -113, "gap_slope_with_log_volume_eV": 1.09, "least_direct_gap_slope_with_log_volume_eV": 0.75, "hydrostatic_bulk_modulus_GPa": 9.6}, "ground_state": {"method": "r²SCAN+rVV10", "program": "dft", "energy_above_hull_meV_per_atom": 54, "band_gap_eV": 1.68, "band_gap_with_spin_orbit_eV": 1.66, "magnetic_order": "none"}, "notes_on_the_results": {"notes": ["With 2% less and more volume (steps of 0.02 in ln V), and the shape and atoms relaxed, the pressure changes by +0.20 and −0.18 GPa, which is a bulk modulus of 9.6 GPa. Each 1% of volume changes a by 0.33% and c by 0.33%.", "The r²SCAN+rVV10 gap changes by −22 meV when squeezed and by +21 meV when stretched, so dE/d ln V is 1.09 eV and dE/dP is −113.4 meV per GPa.", "The least direct gap changes by −15 meV when squeezed and by +15 meV when stretched, so its dE/d ln V is 0.75 eV and its dE/dP is −78.4 meV per GPa.", "A slope of under 1 eV in the volume is within the method's error, so even its sign is unsure."]}, "run_times": {"this_property": ["r²SCAN+rVV10 relaxation in a fixed cell, 7 runs (7 atoms, 5×5×5 k-mesh): from 3 s (1 step) to 11 s (3 steps) on 16 vCPUs, summing to 46 s.", "r²SCAN+rVV10 single point with band energies, 3 runs (7 atoms, 3×3×3 k-mesh, bands at 33 k-points): 17 to 18 s each on 4 vCPUs (Intel Xeon), summing to 53 s.", "Together these used 16 vCPU-minutes."]}}